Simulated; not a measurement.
{"formula": "MgAs4", "space_group": "P4_12_12", "property": "point defect", "of": {"defect": "Se on As's site", "site": ["As", "8b", 0.0205, 0.9007, 0.1251]}, "method": {"name": "HSE06 supercell at one k-point, with the atoms held where r²SCAN left them after a search in PBEsol, and corrected for its size", "program": "VASP 6.6.1, with our DFT code for the band gap and the permittivities, and pydefect 0.10.1 for the correction"}, "notes": ["Charges from +1 to −1 were calculated, in a supercell of 80 atoms whose images lie 10.9 Å apart. There, at one mean-value k-point, away from Γ, VASP relaxed twelve defect structures with PBEsol, and then, with r²SCAN, the best at each charge that the defect held. A relaxation stops, often at its first step in the second functional, once it is predicted to gain under 4 meV more in the first or 8 meV in the second, and that gain is counted. One that runs out of steps may have up to 50 meV left. The size correction (after Kumagai and Oba) uses a static permittivity of 12.5 to 15.4 by axis. Of two sites it is on the one that is lowest at a charge of +1, by 0.64 eV in PBEsol. Its other charges were started only there, and on another site its levels may differ.", "Only the nearest neighbours are listed, so longer bonds may be left out.", "The remaining notes are on the crystal's structure and ground state.", "The gap in r²SCAN is typically 20 to 30% too narrow, by our tests."], "caution": "Some of these results are doubtful; see the notes after them.", "values": {"host_band_gap_eV": 1.47, "stable_charges": [1, 0, -1], "transition_levels": [{"charges": "+1/0", "above_valence_band_eV": 1.1, "below_conduction_band_eV": 0.37}, {"charges": "0/-1", "above_valence_band_eV": 1.43, "below_conduction_band_eV": 0.04}]}, "structure": {"cell": {"a": 5.435, "c": 15.895}, "sites": [["Mg", "4a", 0.1974, 0.1974, 0], ["As", "8b", 0.0205, 0.9007, 0.1251], ["As", "8b", 0.0692, 0.676, 0.7975]], "relaxed_in": "r²SCAN", "starting_structure": "a measured one from the Crystallography Open Database"}, "ground_state": {"method": "r²SCAN", "program": "our DFT code", "energy_above_hull_meV_per_atom": 0, "magnetic_order": "none"}, "notes_on_the_results": {"notes": ["VASP then ran HSE06 on three of the defect's structures and on the perfect cell, with the atoms held. Those are the states that were stable in r²SCAN or might become so, and the hybrid hasn't tested any other charge. The valence-band top is the perfect cell's highest level, moved by r²SCAN's step from its k-point to the true top, and the gap of 1.5 eV is HSE06's by our DFT code.", "As the Fermi level rises through the gap, the defect's charge goes from +1 to 0, then −1. (+1/0) lies 1.10 eV above the valence-band top and 0.37 eV below the conduction-band bottom. (0/−1) lies 1.43 eV above the valence-band top and 0.04 eV below the conduction-band bottom.", "Counting from the valence-band top, the study from r²SCAN's energies, in the same gap, has (+1/0) at 1.02 eV; (0/−1) at 1.36 eV.", "At a charge of +1, it has 2 As at 2.47 Å and 2 Mg at 2.83 Å, where As had 2 As at 2.43 Å and 2 Mg at 2.74 Å. At a charge of 0, with one unpaired electron and 51% of the atoms' spin on one As, it has 2 As at 2.39 to 2.91 Å and 2 Mg at 2.72 Å, where As had 2 As at 2.43 Å and 2 Mg at 2.74 Å. At a charge of −1, it has 1 As at 2.39 Å and 2 Mg at 2.64 to 2.72 Å, where As had 2 As at 2.43 Å and 2 Mg at 2.74 Å (of which 1 As is now 3.19 Å away), and lies 0.6 Å off the site.", "The level (0/−1) lies so near the conduction-band bottom that the charge −1 may not be stable."], "on_the_method": {"known_error": "Twenty donors' levels were 0.13 eV from measured ones on average, but the eight deeper than 0.1 eV were 0.3 off and the worst 1.2."}}, "run_times": {"this_property": ["Our DFT code, r²SCAN single point (20 atoms, 18 k-points): 17 s on 4 vCPUs (Intel Xeon).", "Our DFT code, HSE06 single point with band energies (20 atoms, 36 k-points, bands at 3 k-points): 4.5 min on 16 vCPUs (Intel Xeon).", "Our DFT code, r²SCAN single point with band energies (20 atoms, 36 k-points, bands at 4 k-points): 36 s on 4 vCPUs (Intel Xeon).", "Our DFT code, r²SCAN DFPT Γ-point phonons, permittivity and Born charges with their ground state (20 atoms, 50 k-points, further k-points of its own for the field's response): 3.2 min on 16 vCPUs (AMD EPYC).", "pydefect, finite-size charge corrections, 13 runs: 2 to 3 s each on 4 vCPUs (AMD EPYC), summing to 30 s.", "Its runs, timed or not, include those on the perfect crystal, and the semilocal search for the defect's structures."]}}